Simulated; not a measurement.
{"formula": "SrIrSbO6", "space_group": "P-31c", "property": "refractive index and optical absorption", "method": {"name": "r²SCAN by independent particles, moved to HSE06's gap, without excitons, local fields, phonons or spin–orbit coupling", "program": "dft", "known_error": "In our test on PbTe, whose gap spin–orbit coupling nearly closes, this method falsely made it a solar cell of 28% efficiency."}, "notes": ["Spin–orbit coupling, which is left out, may change the gap and this spectrum.", "The onsets share the error of HSE06's gap. In our one test on a magnet of a 4d or 5d metal HSE06's gap was about 2 eV wider than the measured one, and in 44 magnetic insulators of 3d metals it missed by 0.7 eV on average.", "Coordinates of k are in the reciprocal axes of the conventional cell.", "The remaining notes are on the crystal's structure and ground state.", "With spin–orbit coupling a gap in r²SCAN is usually too narrow, so it needn't be nearer the real one than the gap without.", "The magnetic orders were compared without spin–orbit coupling, which is strong on Ir, and can change which is lowest.", "r²SCAN can choose the wrong magnetic order, or give one to a crystal that really has none."], "caution": "Some of these results are doubtful; see the notes after them.", "structure": {"cell": {"a": 5.274, "c": 10.719}, "sites": [["Sr", "2b", 0, 0, 0], ["Ir", "2c", "1/3", "2/3", 0.25], ["Sb", "2d", "2/3", "1/3", 0.25], ["O", "12i", 0.0047, 0.3797, 0.148]], "relaxed_in": "r²SCAN", "starting_structure": "a calculated one from the Alexandria database"}, "values": {"refractive_index_at_long_wavelengths": 2.5, "electronic_permittivity": 6.35, "refractive_index_at_589_nm": 1.29, "refractive_index_at_589_nm_by_polarisation": {"across c": 0.8, "along c": 2.29}, "birefringence_at_long_wavelengths": 0.705, "birefringence_at_589_nm": 1.496, "abbe_number": null, "onset_of_direct_absorption_at_1_per_μm_eV": 1.52, "onset_above_band_gap_eV": 0.13, "onset_of_direct_absorption_at_10_per_μm_eV": 1.52, "direct_absorption_at_589_nm_per_μm": 19, "efficiency_of_an_ideal_solar_cell_0.5_μm_thick_by_direct_absorption_percent": 26.1}, "ground_state": {"method": "r²SCAN", "program": "dft", "energy_above_hull_meV_per_atom": 34, "magnetic_order": "antiferromagnetic", "kind_of_order_is_decided_in_this_method": false}, "notes_on_the_results": {"notes": ["Spin–orbit coupling takes much of r²SCAN's gap, so this spectrum, which lacks it, may be far from the real one.", "Every transition is moved up by 1.17 eV, which makes the least direct gap 1.52 eV, as in HSE06. The band gap in HSE06 is 1.39 eV, and without phonons nothing is absorbed between the two.", "The transition across r²SCAN's least direct gap, at a point near k = (0.6, −0.3, 0.47), is weak: its Kane energy 2|p|²/m is 0.09 eV, as a mean over polarisations (0.14 across c and 0.00 along c). No transition at that point up to 3.0 eV higher has a mean Kane energy of 1 eV. But absorption is strong just above that gap, so the transition across the least direct gap doesn't describe the edge.", "Some polarisation reaches 1 per μm at 1.52 eV, and at 2.00 eV all of them do, a spread of 0.49 eV. By axis, it is first reached at 1.52 eV across c and 2.00 eV along c.", "Up to 9 eV, the mean ε₂, smoothed, has peaks of 14 at 1.6 eV, 3.1 at 3.7 eV, 1.8 at 5.9 eV and 5.9 at 7.5 eV.", "Light of 589 nm lies above the direct gap, so the index there is the real part of a complex one, which we haven't tested and which can change fast with the wavelength. The mean index rises by 0.1526 from 656 to 486 nm, for an Abbe number of 1.9, which doesn't count, since the crystal absorbs at or near those wavelengths.", "The mean indices, the absorption, its onsets and the efficiency are from n and k averaged over the three principal polarisations, whose permittivities are the eigenvalues of the complex tensor. The electronic permittivity is the mean of those eigenvalues in the static limit, and so needn't be the mean index squared. At 589 nm the three polarisations have indices of 0.80, 0.80 and 2.29, and coefficients 4πk/λ of 28, 28 and 0.97 per μm. Where the polarisations differ much, a real film or powder can be far from their mean, depending on its grains' size and orientation. Strong transitions at lower photon energies push at least one polarisation's ε₁ near or below zero there. Local fields and those transitions' lifetimes would move and weaken that resonance, so the values at this wavelength are only rough.", "Sunlight (AM1.5G) offers 33.3 mA/cm² above the band gap of 1.39 eV, of which a film 500 nm thick on a mirror, with no reflection at its front, absorbs 26.1 by direct transitions. With only the radiative loss of a perfect absorber with that gap, a film's efficiency would be 26.1%. That is as uncertain as the absorption near the edge.", "The shift exceeds the gap that it corrects, so the strength of the absorption near the edge is uncertain. Where that absorption is strong, the index is uncertain too, even at long wavelengths. In a magnet one shift for all transitions is crude, and those within an ion's own shell, which colour many such crystals, are missing. If p, d or f levels of Ir and Sb form a band edge, spin–orbit coupling mixes them, which can brighten a weak or forbidden transition, though not one that parity forbids, and can shrink the spread between polarisations.", "HSE06 can hold up moments and open a false gap in a compound of a 4d or 5d metal that is really a metal, as many ruthenates and molybdates are.", "The remaining notes are on the crystal's structure and ground state.", "The magnetic order is undecided, since the lowest states are too close to rank with confidence.", "Without a U, the gap in r²SCAN of a compound with moments on an open d shell can be several times too narrow.", "By the formula's charges, its Ir has four 5d electrons, and in an octahedron spin–orbit coupling usually leaves such an ion with no moment (J = 0). So the real crystal may well have no moments on Ir, and no order of them. In our tests K₂OsBr₆ and Ba₂YIrO₆ kept their moments even with the coupling, though both are really non-magnetic (Warzanowski et al., doi:10.1103/PhysRevB.108.125120, 2023; and Hammerath et al., arXiv:1707.06027, 2017)."]}, "run_times": {"this_property": ["HSE06 single point with band energies (18 atoms, 32 k-points, bands at 4 k-points, spin-polarised): 76 s on 16 vCPUs (AMD EPYC).", "r²SCAN single point with independent-particle optics, 2 runs (18 atoms, 196 k-points, spin-polarised): 40 s (1 k-point for the optics, 42 empty bands) and 9.4 min (76 empty bands) on 16 vCPUs (AMD EPYC).", "Together these used 3.0 vCPU-hours."]}}